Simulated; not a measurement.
{"formula": "Sc2ZrRh5Si2", "space_group": "P4/mbm", "property": "plasma frequency and Fermi velocity", "method": {"name": "r²SCAN", "program": "The DFT code and BoltzTraP2 26.3.1", "known_error": "In our tests on 28 metals, its plasma frequencies missed the measured ones by 13% in the median and were mostly too high, most of all in the magnets Fe and FeSn, at 1.7 and 2.6 times the measured."}, "notes": ["BoltzTraP2 interpolated the bands from 190 irreducible k-points. The sums over the Fermi surface are at 300 K, without spin–orbit coupling. The plasma frequency is Drude's, unscreened. All electrons are taken to have one mean free path λ, which isn't calculated. Correlations that make electrons heavier are left out."], "caution": "Some of these results are doubtful; see the notes after them.", "values": {"plasma_frequency_eV": 4.05, "rms_fermi_velocity_1e5_m_per_s": 5.44, "resistivity_times_mean_free_path_1e-16_ohm_m2": 17.5, "lowest_plasma_frequency_eV": 1.41, "highest_plasma_frequency_eV": 6.72, "resistivity_times_mean_free_path_along_best_axis_1e-16_ohm_m2": 6.73, "resistivity_times_mean_free_path_along_worst_axis_1e-16_ohm_m2": 88.5}, "structure": {"cell": {"a": 9.461, "c": 3.514}, "sites": [["Sc", "4g", 0.172, 0.672, 0], ["Zr", "2a", 0, 0, 0], ["Rh", "2c", 0, 0.5, 0.5], ["Rh", "8j", 0.0713, 0.2135, 0.5], ["Si", "4g", 0.3749, 0.8749, 0]], "relaxed_in": "r²SCAN", "starting_structure": "a calculated one from the Alexandria database"}, "ground_state": {"method": "r²SCAN", "program": "dft", "energy_above_hull_meV_per_atom": 16, "magnetic_order": "none"}, "notes_on_the_results": {"notes": ["The plasma frequency is 1.41 eV in the ab plane and 6.72 along c, with a root mean square of 4.05. On their own k-mesh, these sums have 0.33 states per eV and atom at the Fermi level.", "The resistivity times λ is 88.5 × 10⁻¹⁶ Ω m² in the ab plane and 6.73 along c, with a harmonic mean of 17.5.", "Its free electrons move almost only along one direction. Such a metal often opens a gap by a Peierls distortion, which needs a larger cell or less symmetry than the relaxation allows."]}, "run_times": {"this_property": ["r²SCAN single point with band energies, 5 runs (20 atoms, 144 k-points): from 20 s (bands at 36 k-points) to 69 s (bands at 320 k-points) on 16 vCPUs (Intel Xeon), summing to 3.5 min.", "BoltzTraP2, band interpolation and Boltzmann transport, 3 runs (20 atoms, 14 bands): from 3 s (190 irreducible k-points) to 4 s (84 irreducible k-points) on 4 vCPUs (AMD EPYC), summing to 11 s.", "Together these used 57 vCPU-minutes."]}}